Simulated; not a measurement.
{"material": "amorphous Sn₅₃Zn₄₇ oxide", "family": "amorphous oxide semiconductors", "design": {"base": "Sn", "second": "Zn", "second_percent": 47, "third": null, "third_percent": 0, "fourth": null, "fourth_percent": 0}, "nominal_atomic_percent": {"O": 60.47, "Sn": 20.95, "Zn": 18.58}, "method": "One cell of this glass, which learned potentials quenched from the melt and DFT then relaxed. One cell's values scatter about the glass's. Springs kept the hot anions from pairing. So fast a quench leaves more disorder than a real glass has, and the composition may really crystallise or unmix. VASP then calculated the cells in r²SCAN+rVV10 at one k-point, without spin. A cell counts as relaxed if no force is over 0.15 eV/Å. A learned potential proposes how the ions follow a strain or a field, and directions in which it slides are pinned. That can leave one cell's modulus a fifth too high. The moduli are Voigt's averages, an upper bound. Neighbours are counted within 1.32 times the cation's usual distance to its three nearest anions, and their means are over the cations. The mean bond length averages each kind of bond's median. The formation energy is from the elements' crystals and molecules, whose runs had their own cutoff and k-meshes, with no correction. The electrons' responses are plain r²SCAN's. ε∞ is from our DFT code, by perturbation theory on a 3×3×3 mesh, with the cells as VASP had relaxed them. The ions' part of κ is VASP's, with Born charges from a finite field at one k-point. The spectrum is VASP's, of independent electrons on a 3×3×3 mesh, with the empty bands raised by HSE06's shift. Tauc's line is fitted where α is 30,000 to 200,000 per cm, and no gap is given where it ends well below the cells' lowest transitions. The index is at 633 nm, from our DFT code's ε∞, with that spectrum's dispersion.", "check_against_measurements": {"summary": "Against measurements on dense films and bulk glasses of oxides and oxynitrides, this method's mean error, and its root-mean-square error in a change, were: density 1% low and 5% (45 cases); Young's modulus 18% low and 21% (29 cases); index 1% high and 3% (34 cases); dielectric constant κ 3% low and 37% (76 cases); Tauc gap 13% low and 23% (31 cases, and 1 with no value). Over amorphous materials of all sorts, they were 1% high and 2% for 50 bond lengths, and 1% high and 13% for 53 coordination numbers. No formation energy or thermal conductivity was compared. Those cases had ε∞ from VASP's finite field at one k-point, so the index and κ with our DFT code's ε∞ haven't been compared with measurements.", "properties": {"density": {"bar": "met", "least_change_taken_as_resolved": "12%"}, "Young's modulus": {"bar": "missed, with an error in a change of 21% (23% among films), against a bar of 11% and 64% for predicting no change", "least_change_taken_as_resolved": "26%"}, "refractive index": {"bar": "missed, with an error in a change of 4.1% among films, against a bar of 3.5% and 19% for predicting no change", "least_change_taken_as_resolved": "7%"}, "dielectric constant κ": {"bar": "missed, with an error in a change of 37% (45% among films), against a bar of 15% and 90% for predicting no change", "least_change_taken_as_resolved": "57%"}, "mean bond length": {"bar": "missed, with an error in a change of 2.7% among films, against a bar of 2% and 22% for predicting no change", "least_change_taken_as_resolved": "4%"}, "mean coordination number": {"bar": "missed, with an error in a change of 13% (15% among films), against a bar of 10% and 69% for predicting no change", "least_change_taken_as_resolved": "17%"}}}, "atoms_in_the_cell": {"O": 61, "Sn": 21, "Zn": 19}, "density_g_per_cm3": 6.23, "youngs_modulus_gpa": 108.303, "mean_coordination": 5.05, "mean_bond_length_angstrom": 2.034, "formation_energy_ev_per_atom": -1.703, "static_dielectric_constant": 15.487, "refractive_index": 2.119, "bulk_modulus_gpa": 115.45, "shear_modulus_gpa": 40.302, "electronic_dielectric_constant": 4.253, "hse06_gap_between_levels_at_gamma_ev": 2.264, "failures": [], "structure_from_the_learned_potential": {"cubic_cell_side_angstrom": 10.81, "positions_angstrom": {"O": [[8.281, 4.206, 7.335], [0.262, 0.186, 0.109], [8.484, 8.653, 8.086], [5.591, 7.355, 3.105], [6.023, 10.248, 6.961], [6.024, 2.066, 0.254], [7.602, 4.398, 1.673], [2.315, 0.264, 1.632], [3.258, 7.962, 1.972], [9.36, 0.352, 8.052], [0.735, 9.268, 8.045], [4.808, 1.058, 4.283], [2.993, 9.836, 9.965], [8.478, 3.25, 9.747], [8.969, 8.625, 10.779], [4.288, 9.16, 4.812], [10.152, 6.24, 7.491], [5.79, 10.148, 1.647], [3.772, 7.145, 9.791], [1.621, 2.521, 0.382], [10.289, 1.96, 6.168], [1.328, 7.784, 10.676], [9.952, 9.699, 5.825], [0.178, 3.873, 8.392], [1.448, 2.844, 3.259], [3.914, 1.611, 9.563], [3.286, 4.787, 1.039], [1.604, 0.522, 5.439], [6.423, 7.483, 0.438], [4.447, 6.616, 5.587], [6.82, 1.842, 7.914], [2.894, 4.038, 9.308], [10.297, 0.479, 3.306], [10.532, 5.917, 2.21], [7.093, 1.991, 2.682], [6.396, 3.258, 5.455], [0.197, 8.551, 2.144], [8.231, 9.118, 2.953], [1.593, 8.073, 4.473], [2.261, 6.512, 7.65], [0.108, 5.037, 5.232], [6.183, 9.778, 9.62], [4.865, 4.35, 3.661], [2.434, 5.703, 3.617], [4.017, 2.443, 1.792], [3.622, 9.095, 7.483], [9.858, 2.635, 1.507], [2.22, 3.635, 6.307], [1.599, 1.32, 8.304], [8.032, 6.204, 9.744], [5.624, 4.587, 9.939], [9.58, 7.448, 4.414], [4.102, 1.221, 6.82], [7.755, 0.669, 5.37], [7.126, 8.38, 5.646], [4.731, 4.129, 7.45], [8.894, 3.517, 4.071], [8.189, 0.536, 0.127], [7.453, 5.628, 4.477], [10.577, 5.497, 10.469], [5.872, 7.157, 7.99]], "Sn": [[1.029, 5.126, 7.055], [7.412, 7.525, 3.9], [7.088, 7.977, 9.403], [3.597, 7.479, 3.945], [2.085, 0.763, 10.237], [9.322, 4.971, 8.936], [7.993, 2.47, 0.744], [0.541, 6.501, 3.934], [6.885, 3.855, 3.585], [8.035, 9.981, 6.675], [0.394, 0.258, 7.008], [2.356, 8.215, 8.813], [5.33, 1.056, 2.362], [5.197, 8.314, 6.472], [10.341, 7.28, 0.618], [0.631, 1.418, 1.858], [3.091, 3.95, 2.84], [3.196, 2.68, 7.808], [5.952, 1.387, 6.025], [10.122, 9.34, 3.774], [4.297, 3.3, 10.732]], "Zn": [[1.099, 4.049, 10.176], [3.371, 10.761, 5.268], [2.93, 6.591, 0.566], [6.672, 0.821, 9.588], [10.211, 8.086, 7.301], [1.119, 2.452, 5.15], [6.775, 5.59, 0.363], [8.887, 2.287, 7.716], [4.956, 4.758, 5.641], [9.59, 10.376, 9.878], [9.185, 1.655, 4.513], [7.678, 9.753, 1.187], [4.542, 10.328, 8.699], [6.531, 3.782, 8.27], [9.678, 4.272, 2.448], [1.886, 9.238, 1.31], [4.369, 5.768, 8.595], [8.924, 4.853, 5.621], [5.093, 8.37, 1.434]]}}, "structure_relaxed_by_dft": {"cubic_cell_side_angstrom": 10.789, "positions_angstrom": {"O": [[8.261, 4.212, 7.322], [0.281, 0.169, 0.121], [8.46, 8.619, 8.055], [5.567, 7.328, 3.084], [6.006, 10.23, 6.955], [6.017, 2.063, 0.237], [7.592, 4.387, 1.67], [2.341, 0.276, 1.651], [3.234, 7.94, 1.964], [9.337, 0.341, 8.039], [0.741, 9.263, 8.041], [4.79, 1.063, 4.284], [3.002, 9.819, 9.96], [8.461, 3.233, 9.723], [8.964, 8.598, 10.738], [4.281, 9.149, 4.791], [10.155, 6.239, 7.506], [5.751, 10.118, 1.642], [3.783, 7.146, 9.783], [1.625, 2.517, 0.381], [10.256, 1.959, 6.158], [1.322, 7.763, 10.642], [9.934, 9.67, 5.812], [0.178, 3.856, 8.371], [1.43, 2.853, 3.249], [3.912, 1.61, 9.539], [3.271, 4.774, 1.037], [1.593, 0.529, 5.424], [6.448, 7.496, 0.46], [4.426, 6.602, 5.581], [6.814, 1.84, 7.891], [2.89, 4.039, 9.29], [10.285, 0.478, 3.301], [10.503, 5.918, 2.212], [7.07, 1.974, 2.677], [6.399, 3.25, 5.445], [0.2, 8.538, 2.137], [8.21, 9.093, 2.931], [1.595, 8.057, 4.49], [2.277, 6.491, 7.653], [0.102, 5.024, 5.23], [6.182, 9.758, 9.602], [4.859, 4.344, 3.653], [2.422, 5.694, 3.604], [4.019, 2.45, 1.793], [3.606, 9.09, 7.462], [9.844, 2.62, 1.498], [2.216, 3.631, 6.288], [1.595, 1.318, 8.289], [7.987, 6.169, 9.707], [5.608, 4.595, 9.932], [9.553, 7.425, 4.407], [4.093, 1.208, 6.815], [7.733, 0.654, 5.34], [7.101, 8.371, 5.62], [4.727, 4.107, 7.437], [8.881, 3.51, 4.054], [8.186, 0.527, 0.138], [7.417, 5.615, 4.479], [10.547, 5.474, 10.46], [5.853, 7.141, 7.965]], "Sn": [[1.032, 5.12, 7.045], [7.383, 7.506, 3.882], [7.071, 7.951, 9.376], [3.588, 7.463, 3.933], [2.091, 0.764, 10.215], [9.304, 4.956, 8.92], [7.978, 2.46, 0.744], [0.538, 6.49, 3.938], [6.874, 3.843, 3.574], [8.016, 9.957, 6.656], [0.39, 0.26, 6.992], [2.363, 8.208, 8.801], [5.302, 1.042, 2.366], [5.178, 8.303, 6.454], [10.326, 7.266, 0.616], [0.642, 1.413, 1.86], [3.084, 3.943, 2.841], [3.19, 2.678, 7.787], [5.94, 1.386, 6.014], [10.093, 9.318, 3.76], [4.293, 3.296, 10.711]], "Zn": [[1.094, 4.045, 10.161], [3.357, 10.736, 5.281], [2.908, 6.568, 0.56], [6.689, 0.816, 9.557], [10.196, 8.079, 7.289], [1.098, 2.463, 5.135], [6.759, 5.593, 0.385], [8.874, 2.284, 7.692], [4.98, 4.757, 5.633], [9.588, 10.35, 9.863], [9.157, 1.65, 4.486], [7.635, 9.713, 1.163], [4.543, 10.332, 8.675], [6.527, 3.784, 8.276], [9.679, 4.259, 2.438], [1.887, 9.232, 1.305], [4.338, 5.753, 8.571], [8.893, 4.841, 5.608], [5.055, 8.348, 1.402]]}}, "run_times": ["melt and quench on the learned potential PET-MAD-S 1.6, 6 runs (99 to 101 atoms): 5,002 to 11,891 s each on 4 vCPUs (AMD EPYC, Intel Xeon).", "r²SCAN response to a field in our DFT code, 4 runs (99 to 101 atoms): 26 to 30 s each on one H100."]}